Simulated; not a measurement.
{"formula": "Mg30CoHfO32", "space_group": "P4/mmm", "property": "relaxed structure and formation energy", "method": {"name": "r²SCAN+U (U = 2.3 eV on Co)", "program": "dft", "known_error": "On oxides and halides with a U in our tests, it missed measured formation enthalpies by 0.03 eV per atom and volumes by 1% on average. Its competing phases and elements may have used any of our builds. Put on one zero, their energies agreed within 0.13 meV per atom in nine of ten, but about one magnetic run in fifty ended in another state."}, "notes": ["A learned potential took the relaxation's first steps, and DFT finished it. No distortion of lower symmetry was looked for, except any that an order of spins or orbitals brings, so the crystal may be unstable against one.", "The values with spin–orbit coupling rest on a further run, with no atom moved and the spins started along c. All the others leave it out.", "The hull is built from a list of measured and predicted phases of these elements, in the same method. Most of those were relaxed by a learned potential and then loosely by DFT, which in a few left the potential's cell as it was.", "The energies of the metals with a U, and of O₂, F₂ and Cl₂, each have a shift that is fitted to measured formation enthalpies.", "A label such as Mg1 counts that element's sites, in the structure's order.", "The formation energy is relative to hcp Mg, Co's fitted energy, hcp Hf and O₂'s fitted energy.", "r²SCAN+U can choose the wrong magnetic order, or give one to a crystal that really has none."], "caution": "Some of these results are doubtful; see the notes after them.", "values": {"formation_energy_eV_per_atom": -2.947, "energy_above_hull_meV_per_atom": 92, "band_gap_eV": 0.16, "density_g_per_cm3": 4.06, "volume_Å3_per_atom": 9.46, "magnetic_order": "ferromagnetic", "kind_of_order_is_decided_in_this_method": false, "net_moment_μB_per_formula_unit": 3.0, "formation_energy_with_spin_orbit_eV_per_atom": -2.947, "band_gap_with_spin_orbit_eV": 0.16, "dimensions_of_bonding": 3, "is_polar": false, "nearest_neighbours_Å": {"Mg–O": 2.01, "Hf–O": 2.13, "Co–O": 2.22}, "neighbours": {"Mg1, Mg2, Mg3 and Mg4": "6 O at 2.01 to 2.13 Å [MgO₆ octahedron]", "Mg5, Mg6, Mg7 and Mg8": "6 O at 2.05 to 2.19 Å [MgO₆ octahedron, angles 86 to 100°]", "Co": "6 O at 2.22 Å [CoO₆ octahedron]", "Hf": "6 O (4 at 2.13 and 2 at 2.19 Å) [HfO₆ octahedron]", "O1 and O5": "5 Mg at 2.01 to 2.11 Å and 1 Co at 2.22 Å", "O2 and O7": "5 Mg at 2.05 to 2.19 Å and 1 Hf at 2.13 to 2.19 Å", "O3, O4, O6 and O8": "6 Mg at 2.07 to 2.14 Å"}, "shortest_distances_of_other_pairs_Å": {"Mg–Co": 2.88, "Mg–Mg": 2.93, "Mg–Hf": 3.05}, "lowest_mixture_of_other_formulas": [{"formula": "MgO", "space_group": "Fm-3m", "share_of_atoms": 0.938, "formation_energy_eV_per_atom": -3.047, "structure_is_from": "the Materials Project"}, {"formula": "HfO2", "space_group": "P2_1/c", "share_of_atoms": 0.047, "formation_energy_eV_per_atom": -3.9, "structure_is_from": "the Materials Project"}, {"formula": "Co", "share_of_atoms": 0.016}], "energy_above_that_mixture_meV_per_atom": 92}, "structure": {"cell": {"a": 8.456, "c": 8.468}, "sites": [["Mg", "1a", 0, 0, 0], ["Mg", "1c", 0.5, 0.5, 0], ["Mg", "2e", 0, 0.5, 0.5], ["Mg", "2f", 0, 0.5, 0], ["Mg", "4j", 0.2484, 0.2484, 0], ["Mg", "4k", 0.2411, 0.2411, 0.5], ["Mg", "8s", 0.2467, 0, 0.2515], ["Mg", "8t", 0.2451, 0.5, 0.2456], ["Co", "1b", 0, 0, 0.5], ["Hf", "1d", 0.5, 0.5, 0.5], ["O", "2g", 0, 0, 0.2378], ["O", "2h", 0.5, 0.5, 0.2415], ["O", "4i", 0, 0.5, 0.248], ["O", "4l", 0.2519, 0, 0], ["O", "4m", 0.2626, 0, 0.5], ["O", "4n", 0.2498, 0.5, 0], ["O", "4o", 0.2477, 0.5, 0.5], ["O", "8r", 0.2505, 0.2505, 0.2508]], "relaxed_in": "r²SCAN+U (U = 2.3 eV on Co)", "before_relaxation": {"source": "a calculated one from the Materials Project", "space_group": "P4/mmm", "cell": {"a": 8.601, "c": 8.588}, "sites": [["Mg", "1a", 0, 0, 0], ["Mg", "1c", 0.5, 0.5, 0], ["Mg", "2e", 0, 0.5, 0.5], ["Mg", "2f", 0, 0.5, 0], ["Mg", "4j", 0.2476, 0.2476, 0], ["Mg", "4k", 0.2393, 0.2393, 0.5], ["Mg", "8s", 0.2455, 0, 0.2515], ["Mg", "8t", 0.2421, 0.5, 0.2439], ["Co", "1b", 0, 0, 0.5], ["Hf", "1d", 0.5, 0.5, 0.5], ["O", "2g", 0, 0, 0.2382], ["O", "2h", 0.5, 0.5, 0.2546], ["O", "4i", 0, 0.5, 0.2492], ["O", "4l", 0.2526, 0, 0], ["O", "4m", 0.2646, 0, 0.5], ["O", "4n", 0.2523, 0.5, 0], ["O", "4o", 0.2568, 0.5, 0.5], ["O", "8r", 0.2512, 0.2512, 0.2512]]}}, "notes_on_the_results": {"notes": ["Through its 6 O, each Mg shares edges with 10 to 12 Mg, 0 to 1 Co and 0 to 1 Hf, and corners with 2 to 6 Mg (Mg–O–Mg 170 to 180°), 0 to 2 Co and 0 to 2 Hf. Through its 6 O, Co shares edges with 12 Mg, and corners with 6 Mg. Through its 6 O, Hf shares edges with 12 Mg, and corners with 6 Mg.", "No other structure of this formula was found to lie lower.", "The lowest calculated mixture of competing phases rests on the fitted energy of Co, with which that metal's compounds are usually off by 0.1 eV for each of its atoms, and seldom by over 0.3. Alloys and other metal-rich compounds of Co are left out in r²SCAN+U, and one of them might lower the mixture.", "The magnetic order is undecided, since the lowest states are too close to rank with confidence. The spins lie 8.4 Å or more apart and hardly couple, so they would be paramagnetic at all but the lowest temperatures.", "A distortion to a lower symmetry strains the crystal by up to 0.2% and shifts atoms by up to 0.04 Å, which is averaged out in the structure that is given. Before that averaging, Co has 6 O (2 at 2.21, 2 at 2.22 and 2 at 2.24 Å).", "Occupations of the d shells' natural orbitals, out of 1 for each spin, with U = 2.3 eV on Co: Co, majority 1.00 × 2, 0.98 × 3 and minority 0.97 × 3, 0.06 × 2.", "The electrons with a U may settle in several states, and this is the lowest that a search found in this cell.", "Whether the band gap is direct is left open, since the calculated cell is nearly 32 copies of a smaller one, whose bands it folds together.", "Spin–orbit coupling changes the gap by at most a third, and on average narrows the direct gaps by under a third of the least one, so the bands are taken not to be inverted by it. Its band edges weren't searched for again with spin–orbit coupling, so its gap with that may be too wide.", "The crystal has moments on Hf, which has no U, and in our tests on such compounds so narrow a gap in r²SCAN+U was typically a seventh of HSE06's."]}, "run_times": {"relaxation_and_ground_state": ["The learned potential PET-OMat, first guess at the structure, which DFT may not use (64 atoms): 7 s on 4 vCPUs (AMD EPYC).", "r²SCAN+U single point, 8 runs (spin-polarised): from 21 s (64 atoms, 3×3×3 k-mesh, light settings) to 2.2 min (64 atoms, 250 k-points) on 16 vCPUs, summing to 8.9 min.", "r²SCAN+U search for the lowest filling of the orbitals (64 atoms, 4 k-points, spin-polarised, light settings): 4.3 min on 16 vCPUs (Intel Xeon).", "r²SCAN+U search for the lowest filling of the orbitals, 2 runs (64 atoms, 4 k-points, spin-polarised, light settings): 1.7 to 4.3 min each on 4 vCPUs (Intel Xeon).", "r²SCAN+U relaxation (64 atoms, 54 k-points, spin-polarised, 10 steps): 7.0 min on 16 vCPUs (AMD EPYC).", "r²SCAN+U single point, 36 runs: from 10 s (64 atoms, 3×3×3 k-mesh, spin-polarised, light settings) to 5.2 min (128 atoms, 64 k-points, spin-polarised) on 16 vCPUs, summing to 35 min.", "r²SCAN+U relaxation, 12 runs (spin-polarised): from 46 s (64 atoms, 128 k-points, 2 steps) to 6.4 min (128 atoms, 4×4×4 k-mesh, 2 steps) on 16 vCPUs, summing to 39 min.", "r²SCAN+U single point with band energies, 3 runs (64 atoms, spin-polarised): from 21 s (3×3×3 k-mesh, bands at 13 k-points) to 1.9 min (96 k-points, bands at 26 k-points) on 16 vCPUs, summing to 3.3 min.", "r²SCAN+U+SOC single point with band energies (64 atoms, 3×3×3 k-mesh, bands at 13 k-points): 72 s on 16 vCPUs (AMD EPYC).", "Together these used 27 vCPU-hours."]}}